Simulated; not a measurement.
{"formula": "Sc2S3", "space_group": "C2/m", "property": "electronic permittivity and Born charges", "method": {"name": "HSE06 perturbation theory, with the ions held, on the structure from r²SCAN", "program": "dft", "known_error": "In our tests of HSE06 on 19 crystals without moments, the electronic permittivity was typically 2% from the measured one, and at worst 35% too low."}, "notes": ["The indices and the reflectance, at normal incidence, hold well below the gap and above the vibrations, and the polarisability is by Clausius and Mossotti's relation. A single permittivity is a mean over directions, and the single index and the reflectance follow from the mean electronic permittivity. The principal indices are listed lowest first, and the birefringence is their spread.", "Tensors have x along a and y in the plane of a and b, and a Born tensor is that of the atom at its site's listed position, with a row for each direction of the field. An element's sites are numbered in the structure's order.", "The structure's stability wasn't tested in HSE06.", "The remaining notes are on the crystal's structure and ground state.", "The gap in r²SCAN is typically 20 to 30% too narrow, by our tests."], "caution": "Some of these results are doubtful; see the notes after them.", "structure": {"cell": {"a": 6.404, "b": 11.076, "c": 6.37, "beta": 109.55}, "sites": [["Sc", "2a", 0, 0, 0], ["Sc", "2d", 0, 0.5, 0.5], ["Sc", "4g", 0, 0.3328, 0], ["S", "4i", 0.2622, 0, 0.7556], ["S", "8j", 0.2487, 0.338, 0.7595]], "relaxed_in": "r²SCAN", "starting_structure": "a calculated one from the Materials Project"}, "values": {"electronic_permittivity": 6.43, "refractive_index": 2.54, "principal_refractive_indices": [2.476, 2.561, 2.569], "birefringence": 0.093, "reflectance_below_the_gap": 0.189, "electronic_polarisability_Å3_per_formula_unit": 16.4, "electronic_permittivity_tensor": [[6.6, 0, 0.01], [0, 6.56, 0], [0.01, 0, 6.13]], "born_charges_e": [{"site": "Sc1", "mean": 3.57, "tensor": [[5.02, 0, 0.14], [0, 3.19, 0], [-0.09, 0, 2.5]]}, {"site": "Sc2", "mean": 4.39, "tensor": [[3.51, 0, 0.01], [0, 3.41, 0], [-0.01, 0, 6.24]]}, {"site": "Sc3", "mean": 3.55, "tensor": [[3.63, 0, -0.09], [0, 4.54, 0], [0.09, 0, 2.48]]}, {"site": "S1", "mean": -2.45, "tensor": [[-2.86, 0, 0.94], [0, -2.23, 0], [0.86, 0, -2.25]]}, {"site": "S2", "mean": -2.54, "tensor": [[-2.52, 0.3, -0.46], [0.28, -2.8, 0.79], [-0.45, 0.75, -2.3]]}]}, "ground_state": {"method": "r²SCAN", "program": "dft", "energy_above_hull_meV_per_atom": 0, "magnetic_order": "none"}, "notes_on_the_results": {"notes": ["Where the gap without exact exchange is narrow or closed, as it is here, HSE06's electronic permittivity can be far off."]}, "run_times": {"this_property": ["HSE06 single point (10 atoms, 3×3×3 k-mesh): 12 s on 16 vCPUs (AMD EPYC).", "HSE06 DFPT permittivity and Born charges with their ground state (10 atoms, 3×3×3 k-mesh, 4×4×4 k-mesh for the field's response in a reduced basis, 384-point k-mesh for the sum of the electric susceptibility, 2×2×2 k-mesh for the exact exchange in that response): 18 min on 16 vCPUs (AMD EPYC).", "Together these used 5.0 vCPU-hours."]}}